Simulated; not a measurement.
{"formula": "Na8ZrSi6O18", "space_group": "R-3m", "property": "spin–orbit splittings at the band edges", "method": {"name": "r²SCAN with spin–orbit coupling", "program": "dft", "known_error": "In our tests on 11 semiconductors with no atom heavier than tellurium, r²SCAN's split-off energies were typically 5% under the measured ones (in Carrier and Wei, arXiv:cond-mat/0403409), while its gaps are usually too narrow, and its spin splittings have had only one test against measurement (Sakano et al., arXiv:1205.3005)."}, "notes": ["The bands, and so the gap, were made self-consistent with spin–orbit coupling, with no atom moved.", "The crystal has an inversion, which with time reversal keeps every level twofold, so no band's spins are split.", "The remaining notes are on the crystal's structure and ground state.", "The gap in r²SCAN is typically 20 to 30% too narrow, by our tests."], "structure": {"cell": {"a": 10.298, "c": 13.2}, "sites": [["Na", "6c", 0, 0, 0.2452], ["Na", "9d", 0.5, 0, 0.5], ["Na", "9e", 0.5, 0, 0], ["Zr", "3a", 0, 0, 0], ["Si", "18h", 0.151, 0.849, 0.5686], ["O", "18g", 0.256, 0, 0.5], ["O", "18h", 0.0915, 0.9085, 0.0986], ["O", "18h", 0.112, 0.888, 0.6759]], "relaxed_in": "r²SCAN", "starting_structure": "a guess, made by putting other elements into another crystal's structure, and relaxing or resizing it with learned potentials"}, "values": {"r²SCAN_gap_without_the_coupling_eV": 5.23, "r²SCAN_gap_with_the_coupling_eV": 5.23, "valence_top_at": "Γ", "conduction_bottom_at": "Γ", "valence_spin_splitting_meV": 0, "valence_spin_splitting_coefficient_α_eV_Å": 0, "conduction_spin_splitting_meV": 0, "conduction_spin_splitting_coefficient_α_eV_Å": 0}, "ground_state": {"method": "r²SCAN", "program": "dft", "energy_above_hull_meV_per_atom": 0, "magnetic_order": "none"}, "notes_on_the_results": {"notes": ["Without the coupling, neither edge is a threefold level that lies clear of the other bands, so no split-off energy is given."]}, "run_times": {"this_property": ["r²SCAN+SOC single point with band energies (33 atoms, 3×3×3 k-mesh, with a search for the band edges over many further k-points): 20 s on 16 vCPUs (Intel Xeon)."]}}